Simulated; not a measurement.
{"material": "amorphous P₀.₇Ti₀.₃O₂.₃₅ on 4H-SiC", "family": "amorphous insulators on GaN and silicon carbide", "design": {"channel": "4H-SiC", "host": "P", "guest": "Ti", "share": 0.3, "nitrogen": 0}, "what": "one cell of amorphous P₀.₇Ti₀.₃O₂.₃₅", "formula": "Ti10O75P22", "method": "Quenched from the melt with the learned potential PET-MAD, which also gave the vibrations, and relaxed with its cell in r²SCAN (our DFT code). The gap with vibrations is from one snapshot, so its difference from the gap at rest is noisy. A gap is at Γ. It passes over one filled level for every 20 anions, and up to as many empty ones that are spread over fewer than ten atoms. The optical permittivity is from r²SCAN in VASP.", "check_against_measurements": {"summary": "Barriers for holes were compared with 18 photoemission values from three groups, mostly of simple oxides on GaN. A change of insulator within one group's values was 0.63 eV off, against 1.03 eV for predicting no change, but among the metal oxides alone it was hardly better than predicting no change. Barriers for electrons failed the same check (1.6 eV off, no better than no change), and oxynitrides, the interface's own dipole and the other properties are unchecked.", "properties": {"barrier for holes": {"bar": "missed, with an error in a change of 0.63 eV, where 0.5 was allowed and predicting no change gives 1.03", "least_change_taken_as_resolved": "0.65 eV"}}, "failed": {"barrier for electrons": "an error in a change of 1.63 eV, against a bar of 0.50 and 1.60 for predicting no change"}}, "known_limit": "Against 12 measured cases on GaN and SiC, ten of this method's conduction edges were within about 0.8 eV, as often high as low. MgO's was about 3 eV too low, and that of an oxide of Al and Ti 1.5 eV too high. So a change in the barrier for electrons between insulators was no better than predicting none.", "caveats": ["By our own rule, a cell is partly crystallised if its cations' strongest Bragg peak is over half a perfect crystal's. Glassy ones have 0.15 to 0.4 of it, and some lie between.", "The hybrid's gaps of these glasses can miss those of real films by about 2 eV either way. Silica's is 9.9 eV against a measured 8.9 (Afanas'ev and Stesmans, 2000), and MgO's barriers on GaN are 2.3 eV for holes and 0.1 for electrons, against a measured 1.2 and 2.8 (Supardan and colleagues, 2019)."], "quench_ps": 14.7, "partly_crystallised": false, "density_g_cm3": 2.371, "optical_permittivity_zz": 2.72, "gap_ev": {"r2scan": 3.004, "hse06": 4.296, "dielectric_dependent_pbe0": 6.287, "dielectric_dependent_pbe0_with_vibrations": 5.958}, "cations": {"P": {"anions_around": 4.0, "median_bond_angstrom": 1.541}, "Ti": {"anions_around": 5.4, "median_bond_angstrom": 1.919}}, "largest_force_left_ev_angstrom": 0.205, "structure_from_learned_potential": {"lattice_angstrom": [[11.864, 0.0, 0.0], [0.0, 11.864, 0.0], [0.0, 0.0, 11.864]], "sites_fractional": [["O", 0.2586, 0.7947, 0.1111], ["O", 0.4674, 0.192, 0.4553], ["O", 0.6612, 0.4876, 0.4307], ["O", 0.4563, 0.8293, 0.6108], ["O", 0.3852, 0.6787, 0.4515], ["O", 0.6939, 0.6729, 0.1645], ["O", 0.3913, 0.1195, 0.8762], ["O", 0.347, 0.3419, 0.6183], ["P", 0.4932, 0.9484, 0.6485], ["O", 0.531, 0.2837, 0.1483], ["P", 0.6804, 0.0232, 0.9952], ["O", 0.8559, 0.6914, 0.5858], ["O", 0.9544, 0.2002, 0.2766], ["Ti", 0.6227, 0.7554, 0.0421], ["Ti", 0.4891, 0.2886, 0.3088], ["O", 0.768, 0.389, 0.805], ["P", 0.138, 0.9543, 0.9342], ["O", 0.2408, 0.5161, 0.4591], ["O", 0.878, 0.5721, 0.7629], ["O", 0.2417, 0.8872, 0.9079], ["P", 0.8165, 0.453, 0.7133], ["P", 0.3764, 0.1107, 0.4861], ["P", 0.728, 0.4027, 0.3578], ["O", 0.736, 0.5092, 0.6274], ["O", 0.3364, 0.2291, 0.2647], ["O", 0.1403, 0.2519, 0.1886], ["P", 0.7776, 0.6026, 0.232], ["O", 0.6112, 0.9783, 0.64], ["O", 0.9911, 0.4827, 0.9906], ["O", 0.2885, 0.1937, 0.0637], ["P", 0.0412, 0.2973, 0.2608], ["O", 0.232, 0.2148, 0.7451], ["O", 0.8475, 0.044, 0.3752], ["O", 0.99, 0.3932, 0.1949], ["O", 0.5044, 0.4831, 0.9538], ["O", 0.4303, 0.9423, 0.9851], ["P", 0.946, 0.1147, 0.3885], ["O", 0.5808, 0.8064, 0.8818], ["O", 0.0638, 0.0627, 0.3973], ["P", 0.2364, 0.2644, 0.6293], ["O", 0.6257, 0.1169, 0.0731], ["O", 0.0827, 0.334, 0.3761], ["O", 0.4078, 0.0359, 0.5923], ["Ti", 0.9811, 0.3499, 0.5095], ["P", 0.0448, 0.8354, 0.7415], ["P", 0.2534, 0.1747, 0.1868], ["P", 0.4614, 0.0155, 0.8847], ["O", 0.1555, 0.6845, 0.4507], ["O", 0.33, 0.4968, 0.7583], ["O", 0.8454, 0.3922, 0.4103], ["Ti", 0.2575, 0.215, 0.9139], ["O", 0.3617, 0.3306, 0.91], ["P", 0.1139, 0.4514, 0.9574], ["Ti", 0.4861, 0.6769, 0.5895], ["O", 0.5011, 0.3747, 0.7633], ["O", 0.9114, 0.3965, 0.6433], ["O", 0.7945, 0.0382, 0.9545], ["O", 0.6626, 0.2979, 0.3364], ["O", 0.673, 0.6388, 0.9296], ["O", 0.4548, 0.4159, 0.3396], ["O", 0.9275, 0.7722, 0.7745], ["O", 0.3277, 0.6891, 0.8885], ["Ti", 0.358, 0.7997, 0.9939], ["P", 0.1191, 0.5583, 0.4102], ["O", 0.7312, 0.7324, 0.7481], ["O", 0.9424, 0.2034, 0.4891], ["O", 0.1143, 0.8505, 0.2523], ["O", 0.1748, 0.4913, 0.0658], ["O", 0.136, 0.3283, 0.9291], ["O", 0.0705, 0.7031, 0.1015], ["P", 0.4138, 0.4356, 0.6853], ["O", 0.6165, 0.6918, 0.5223], ["O", 0.5908, 0.0346, 0.889], ["O", 0.8903, 0.6014, 0.1728], ["O", 0.4396, 0.9474, 0.7731], ["O", 0.212, 0.8815, 0.4658], ["O", 0.2204, 0.055, 0.2072], ["O", 0.0893, 0.9102, 0.0509], ["O", 0.5643, 0.2739, 0.9403], ["Ti", 0.0327, 0.5406, 0.136], ["O", 0.4675, 0.5095, 0.5973], ["O", 0.1107, 0.559, 0.2851], ["P", 0.624, 0.2548, 0.0657], ["O", 0.1316, 0.7426, 0.7649], ["Ti", 0.7374, 0.6047, 0.4982], ["O", 0.7359, 0.3034, 0.0708], ["O", 0.2667, 0.1738, 0.5372], ["O", 0.7394, 0.4749, 0.242], ["O", 0.5426, 0.6494, 0.7445], ["O", 0.2835, 0.6572, 0.6261], ["P", 0.1305, 0.8103, 0.1342], ["P", 0.626, 0.7005, 0.8268], ["Ti", 0.184, 0.9634, 0.3602], ["P", 0.85, 0.6893, 0.7122], ["O", 0.4794, 0.739, 0.0725], ["P", 0.2736, 0.6429, 0.4993], ["O", 0.3328, 0.0399, 0.3929], ["O", 0.0397, 0.8918, 0.6338], ["O", 0.7914, 0.6488, 0.3526], ["O", 0.6561, 0.91, 0.0584], ["O", 0.0443, 0.9193, 0.8469], ["O", 0.0244, 0.516, 0.4814], ["P", 0.4846, 0.3733, 0.9038], ["O", 0.1417, 0.5281, 0.8558], ["Ti", 0.239, 0.6272, 0.7879], ["O", 0.1313, 0.3251, 0.5939], ["O", 0.1514, 0.0793, 0.9305]]}, "structure_after_r2scan": {"lattice_angstrom": [[12.028, 0.162, -0.19], [0.162, 11.401, 0.462], [-0.19, 0.462, 12.076]], "sites_fractional": [["O", 0.2449, 0.7849, 0.1021], ["O", 0.4303, 0.165, 0.4676], ["O", 0.666, 0.487, 0.4291], ["O", 0.4601, 0.796, 0.6527], ["O", 0.3827, 0.6517, 0.5032], ["O", 0.6756, 0.6441, 0.1572], ["O", 0.3793, 0.1252, 0.8757], ["O", 0.3521, 0.3519, 0.6179], ["P", 0.4796, 0.9263, 0.6666], ["O", 0.55, 0.264, 0.1695], ["P", 0.6724, 0.0075, 0.9954], ["O", 0.8164, 0.7386, 0.5604], ["O", 0.001, 0.1875, 0.283], ["Ti", 0.6154, 0.73, 0.0261], ["Ti", 0.4925, 0.2541, 0.3206], ["O", 0.8147, 0.446, 0.802], ["P", 0.1269, 0.9718, 0.9218], ["O", 0.1952, 0.6007, 0.4388], ["O", 0.9303, 0.606, 0.7014], ["O", 0.2307, 0.9018, 0.9032], ["P", 0.8608, 0.4775, 0.6948], ["P", 0.3376, 0.0944, 0.5124], ["P", 0.7261, 0.3865, 0.3753], ["O", 0.7765, 0.5182, 0.5993], ["O", 0.3763, 0.1513, 0.2539], ["O", 0.1904, 0.2563, 0.2267], ["P", 0.7731, 0.58, 0.2207], ["O", 0.5879, 0.9748, 0.6477], ["O", 0.9993, 0.5055, 0.978], ["O", 0.2705, 0.1532, 0.0724], ["P", 0.0736, 0.2989, 0.2669], ["O", 0.23, 0.269, 0.7665], ["O", 0.8389, 0.088, 0.3787], ["O", 0.0206, 0.3838, 0.1788], ["O", 0.5057, 0.4921, 0.9436], ["O", 0.423, 0.9338, 0.99], ["P", 0.9545, 0.1161, 0.3954], ["O", 0.6014, 0.7929, 0.8638], ["O", 0.036, 0.0047, 0.4045], ["P", 0.2395, 0.2854, 0.6435], ["O", 0.6301, 0.095, 0.0814], ["O", 0.0931, 0.3504, 0.3758], ["O", 0.3788, 0.9874, 0.5927], ["Ti", 0.9932, 0.3581, 0.5033], ["P", 0.0649, 0.8593, 0.7371], ["P", 0.2652, 0.1461, 0.1982], ["P", 0.4499, 0.0154, 0.8895], ["O", 0.0288, 0.7406, 0.4219], ["O", 0.3555, 0.5322, 0.7274], ["O", 0.8438, 0.364, 0.426], ["Ti", 0.2488, 0.2247, 0.9272], ["O", 0.358, 0.337, 0.949], ["P", 0.1204, 0.4665, 0.9638], ["Ti", 0.5117, 0.6535, 0.6004], ["O", 0.4789, 0.3526, 0.7867], ["O", 0.9429, 0.3919, 0.6457], ["O", 0.7822, 0.0216, 0.9514], ["O", 0.6533, 0.2831, 0.3703], ["O", 0.703, 0.6241, 0.9349], ["O", 0.4294, 0.3787, 0.326], ["O", 0.9429, 0.8297, 0.691], ["O", 0.324, 0.701, 0.8704], ["Ti", 0.3454, 0.7906, 0.9876], ["P", 0.0643, 0.6206, 0.3989], ["O", 0.7803, 0.7407, 0.7688], ["O", 0.9882, 0.1916, 0.4915], ["O", 0.1079, 0.845, 0.2388], ["O", 0.1765, 0.5149, 0.0667], ["O", 0.1377, 0.3323, 0.9629], ["O", 0.0476, 0.7217, 0.0832], ["P", 0.4259, 0.4332, 0.6884], ["O", 0.6073, 0.6939, 0.4991], ["O", 0.577, 0.0367, 0.8957], ["O", 0.8742, 0.58, 0.1502], ["O", 0.4291, 0.9428, 0.7859], ["O", 0.2481, 0.8142, 0.4372], ["O", 0.2026, 0.0349, 0.2328], ["O", 0.0877, 0.9343, 0.0437], ["O", 0.5589, 0.2697, 0.9636], ["Ti", 0.029, 0.5537, 0.1307], ["O", 0.5128, 0.4807, 0.6116], ["O", 0.0689, 0.5887, 0.2773], ["P", 0.6305, 0.238, 0.0809], ["O", 0.11, 0.7412, 0.7907], ["Ti", 0.7388, 0.6201, 0.476], ["O", 0.7411, 0.2849, 0.0782], ["O", 0.2618, 0.1653, 0.5929], ["O", 0.7437, 0.4473, 0.2513], ["O", 0.6101, 0.629, 0.7337], ["O", 0.2198, 0.6934, 0.6191], ["P", 0.1216, 0.8165, 0.1204], ["P", 0.6691, 0.6901, 0.824], ["Ti", 0.1603, 0.9365, 0.3586], ["P", 0.8661, 0.7256, 0.6759], ["O", 0.4708, 0.7141, 0.0473], ["P", 0.2617, 0.6936, 0.5017], ["O", 0.2548, 0.0471, 0.4334], ["O", 0.1258, 0.9289, 0.6549], ["O", 0.7959, 0.6381, 0.3303], ["O", 0.6464, 0.8851, 0.0536], ["O", 0.0309, 0.9309, 0.8421], ["O", 0.001, 0.525, 0.4662], ["P", 0.4767, 0.3733, 0.9209], ["O", 0.1662, 0.5173, 0.8523], ["Ti", 0.2348, 0.6387, 0.7748], ["O", 0.1439, 0.35, 0.5838], ["O", 0.1355, 0.1022, 0.9059]]}, "run_times": ["r²SCAN and HSE06 on the channel's crystal in our DFT code (8 atoms): 8 s on 16 vCPUs (Intel Xeon).", "melt, quench and vibrations of the glass with PET-MAD, 6 runs (107 atoms): 1,302 to 2,799 s each on 4 vCPUs (AMD EPYC, Intel Xeon).", "r²SCAN relaxation of the glass in our DFT code, 6 runs (107 atoms): 359 to 962 s each on 16 vCPUs (AMD EPYC).", "levels of the glass in our DFT code, once with HSE06 and twice with dielectric-dependent PBE0, 6 runs (107 atoms): 219 to 554 s each on 16 vCPUs (AMD EPYC, Intel Xeon).", "melt and quench of the insulator on the channel with PET-MAD, 10 runs (284 atoms): 1,293 to 3,192 s each on 16 vCPUs (AMD EPYC).", "r²SCAN relaxation of the stack in our DFT code, 10 runs (380 atoms): 332 to 825 s each on 16 vCPUs (AMD EPYC, Intel Xeon)."]}